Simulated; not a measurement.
{"formula": "Sr2CrPt3As4", "space_group": "P-4m2", "property": "plasma frequency and Fermi velocity", "method": {"name": "r²SCAN", "program": "The DFT code and BoltzTraP2 26.3.1", "known_error": "In our tests on 28 metals, its plasma frequencies missed the measured ones by 13% in the median and were mostly too high, most of all in the magnets Fe and FeSn, at 1.7 and 2.6 times the measured."}, "notes": ["BoltzTraP2 interpolated the bands from 630 irreducible k-points. The sums over the Fermi surface are at 300 K, without spin–orbit coupling, averaged over magnetic domains. The plasma frequency is Drude's, unscreened. All electrons are taken to have one mean free path λ, which isn't calculated. Correlations that make electrons heavier are left out.", "These are the figures of the magnetic order that is given, and can change much with that order.", "The remaining notes are on the crystal's structure and ground state.", "r²SCAN puts the magnetic metals Cr, Fe and Co too low in energy beside many of their compounds, so one that has been made can seem unstable, most of all where that element is among its competing phases.", "r²SCAN can give a metal moments that are too large, or that the real one lacks, and can choose the wrong order."], "caution": "The crystal's structure or ground state is in some doubt; see the notes after the results.", "values": {"plasma_frequency_eV": 2.64, "rms_fermi_velocity_1e5_m_per_s": 4.44, "resistivity_times_mean_free_path_1e-16_ohm_m2": 34.5, "lowest_plasma_frequency_eV": 1.91, "highest_plasma_frequency_eV": 2.94, "resistivity_times_mean_free_path_along_best_axis_1e-16_ohm_m2": 27.9, "resistivity_times_mean_free_path_along_worst_axis_1e-16_ohm_m2": 65.4}, "structure": {"cell": {"a": 4.399, "c": 10.356}, "sites": [["Sr", "2g", 0, 0.5, 0.2555], ["Cr", "1a", 0, 0, 0], ["Pt", "1b", 0.5, 0.5, 0], ["Pt", "2g", 0, 0.5, 0.6187], ["As", "1c", 0.5, 0.5, 0.5], ["As", "1d", 0, 0, 0.5], ["As", "2g", 0, 0.5, 0.863]], "relaxed_in": "r²SCAN", "starting_structure": "a calculated one from the Alexandria database"}, "ground_state": {"method": "r²SCAN", "program": "dft", "energy_above_hull_meV_per_atom": 78, "magnetic_order": "antiferromagnetic"}, "notes_on_the_results": {"notes": ["The plasma frequency is 2.94 eV in the ab plane and 1.91 along c, with a root mean square of 2.64. On their own k-mesh, these sums have 0.27 states per eV and atom at the Fermi level.", "The resistivity times λ is 27.9 × 10⁻¹⁶ Ω m² in the ab plane and 65.4 along c, with a harmonic mean of 34.5.", "The remaining notes are on the crystal's structure and ground state.", "In its magnetic order, a distortion shifts atoms by up to 0.03 Å, which is averaged out in the structure that is given."]}, "run_times": {"this_property": ["r²SCAN single point with band energies, 8 runs (20 atoms, 240 k-points, spin-polarised): from 69 s (bands at 46 k-points) to 5.4 min (bands at 320 k-points) on 16 vCPUs (AMD EPYC), summing to 30 min.", "BoltzTraP2, band interpolation and Boltzmann transport, 4 runs (20 atoms, 16 bands): from 4 s (46 irreducible k-points) to 9 s (630 irreducible k-points) on 4 vCPUs (AMD EPYC), summing to 24 s.", "Together these used 8.1 vCPU-hours."]}}